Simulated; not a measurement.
{"formula": "Y2AgGe", "space_group": "Amm2", "property": "orbital make-up of the electronic states", "method": {"name": "r²SCAN, with Löwdin's projections of the states", "program": "our DFT code", "known_error": "In our tests on 61 crystals, our DFT code and VASP agreed within 0.05 eV on a centre and 1 point on a share nine times in ten, but another choice of orbitals often changes a share by 10 to 60% of itself, and typically moves a centre by 0.1 eV, or by 0.3 for an early metal's d and 0.7 for a metal's p."}, "notes": ["Our DFT code projects the states on free atoms' orbitals, made orthogonal by Löwdin's method, and our own script averages over energy, so counts and shares are approximate.", "A shell's centre is the mean energy of the middle 80% of its filled states, over all its element's atoms, and its marks are the means around their 10% and 90% points. Its count includes its share of the bonds, so a formally empty shell has one too.", "Energies are from the Fermi level, and states are counted down to −12 eV, or −17 for Y 4d, Ge 4s and Ge 4p. A shell may have gaps between its marks, so its centre is a mean and needn't be a level. Weight in a distant band can pull a mark far out, and the centre too.", "Densities of states are of both spins, and are converged to about 5%, except beside narrow peaks and in dips. Those at the Fermi level are averaged over about 0.1 eV, so beside a steep edge they take in its tail.", "The rest of the states lies in shells that aren't named, such as most elements' outer s, or in no orbital, as between the atoms. Most metals' empty p shells aren't projected on, so their neighbours' counts and shares take in part of that weight.", "The d shell of Y is wide enough to take in part of the neighbours' states, so its weight in the filled states and at the Fermi level can be too high."], "structure": {"cell": {"a": 4.287, "b": 4.11, "c": 10.97}, "sites": [["Y", "2a", 0, 0, 0], ["Y", "2b", 0.5, 0, 0.2763], ["Ag", "2a", 0, 0, 0.7164], ["Ge", "2b", 0.5, 0, 0.553]], "relaxed_in": "r²SCAN", "starting_structure": "a calculated one from the Open Quantum Materials Database"}, "values": {"filled_shells": {"Y 4d": {"electrons_per_atom": 2.0, "centre_eV": -2.03, "lower_mark_eV": -6.2, "upper_mark_eV": -0.4}, "Ag 4d": {"electrons_per_atom": 9.7, "centre_eV": -5.48, "lower_mark_eV": -5.7, "upper_mark_eV": -5.0}, "Ge 4s": {"electrons_per_atom": 1.4, "centre_eV": -8.54, "lower_mark_eV": -9.1, "upper_mark_eV": -5.2}, "Ge 4p": {"electrons_per_atom": 3.4, "centre_eV": -2.13, "lower_mark_eV": -4.6, "upper_mark_eV": -0.8}}, "states_at_the_fermi_level_per_eV_per_atom": 0.45, "mean_states_per_eV_per_atom_in_ranges_from_the_fermi_level": {"−1.5 to 0 eV": 0.64, "−0.3 to 0 eV": 0.41, "0 to 0.3 eV": 0.83, "0 to 1.5 eV": 0.7}, "shares_at_the_fermi_level_percent": {"Y 4d": 73, "Ge 4p": 5, "Ag 4d": 3, "the rest": 18}, "states_at_the_fermi_level_per_eV_per_atom_of_its_element": {"Y 4d": 0.66, "Ag 4d": 0.052, "Ge 4s": 0.007, "Ge 4p": 0.095}}, "ground_state": {"method": "r²SCAN", "program": "our DFT code", "energy_above_hull_meV_per_atom": 59, "magnetic_order": "none"}, "notes_on_the_results": {"notes": ["Within 1.5 eV of the Fermi level the density of states, per eV and atom and averaged over about 0.1 eV, is highest (1.08) at +0.30 eV. It stays above half of that from +0.03 to +1.23 eV. Within 1.5 eV of the Fermi level it is lowest (0.41) at −0.10 eV."]}, "run_times": {"this_property": ["Our DFT code, r²SCAN single point with density of states (4 atoms, 648 k-points, 4,335-point k-mesh for the density of states): 26 s on 16 vCPUs (AMD EPYC)."]}}